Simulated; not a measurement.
{"formula": "MnCoAs", "space_group": "Pnma", "property": "surface energy and work function", "of": {"face": "(0 0 1)", "termination": "Mn, with As at 0.35 Å beneath it as cut"}, "method": {"name": "r²SCAN on a slab", "program": "dft", "known_error": "In our r²SCAN tests on four faces of Fe and Ni, work functions were 0.25 to 1.0 eV too low, and Fe's mean surface energy matched measurement; other magnets' are untested."}, "notes": ["The slab was started in the crystal's magnetic order, and no other was tried at the face.", "The surface stress is rough: in our test on one face of a metal, it went from 0.8 to 1.9 N/m with the mesh and the thickness.", "The moments are sizes, for each element's outermost atoms, however deep those lie. Each is within a sphere whose radius is about 0.4 of its atom's shortest bond, so a change in that bond at the face changes the value by that alone.", "The cut breaks 26.1 Mn–Co (2.77 to 2.78 Å), 17.4 Mn–As (2.65 Å) and 8.7 Co–As (2.31 Å) bonds per nm², for the two new faces together.", "The slab is bare and stoichiometric. A learned potential (PET-OMat) chose its cut and starting positions, from which r²SCAN relaxed it. A reconstruction may have been missed, and no other thickness was tried.", "The remaining notes are on the crystal's structure and ground state.", "A real form can lie above another if it is made at high pressure or temperature. DFT can also misrank two forms, as r²SCAN puts rutile above anatase, and hcp Co above bcc.", "r²SCAN puts the magnetic metals Cr, Fe and Co too low in energy beside many of their compounds, so one that has been made can seem unstable, most of all where that element is among its competing phases.", "r²SCAN can give a metal moments that are too large, or that the real one lacks, and can choose the wrong order.", "r²SCAN's large moments on Mn made several metals' volumes over 5% too large in our tests."], "structure": {"cell": {"a": 6.278, "b": 3.668, "c": 6.921}, "sites": [["Mn", "4c", 0.0274, 0.25, 0.1745], ["Co", "4c", 0.1374, 0.25, 0.5628], ["As", "4c", 0.264, 0.25, 0.8757]], "relaxed_in": "r²SCAN", "starting_structure": "a calculated one from the Materials Project", "slab": {"atoms": 24, "thickness_A": 13.8, "surface_cell": {"a": 3.67, "b": 6.28, "gamma": 90.0}}}, "values": {"surface_energy_J_per_m2": 1.53, "work_function_eV": 4.25, "tensile_surface_stress_averaged_over_directions_N_per_m": 1.5, "outer_atoms_move_out_from_slab_middle_A": {"Mn": -0.11}, "moment_within_spheres_of_topmost_atoms_μB": {"Mn": 4.08, "Co": 1.15}, "their_moment_within_spheres_in_the_crystal_μB": {"Mn": 3.69, "Co": 0.63}}, "ground_state": {"method": "r²SCAN", "program": "dft", "energy_above_hull_meV_per_atom": 37, "magnetic_order": "ferrimagnetic"}, "notes_on_the_results": {"notes": ["The remaining notes are on the crystal's structure and ground state.", "The crystal lies 37 meV per atom above another structure of this formula, one built by analogy in space group P4/nmm."]}, "run_times": {"this_property": ["The learned potential PET-OMat, first guess at the structure, which DFT may not use (12 atoms): 11 s on 4 vCPUs (AMD EPYC).", "The learned potential PET-OMat, screening and relaxations of candidate slabs, 4 runs (at most 96 atoms): from 62 s (1 face) to 2.9 min (13 faces) on 16 vCPUs, summing to 6.4 min.", "r²SCAN relaxation in a fixed cell, 3 runs (spin-polarised, cell with vacuum): from 1.8 min (36 atoms, 40 k-points, 6 steps) to 3.5 min (24 atoms, 60 k-points, 6 steps) on 16 vCPUs, summing to 8.0 min.", "r²SCAN single point, 4 runs (spin-polarised): from 67 s (12 atoms, 1,350 k-points) to 3.5 min (36 atoms, 90 k-points, cell with vacuum) on 16 vCPUs (Intel Xeon), summing to 8.6 min.", "r²SCAN single point, 2 runs (12 atoms, spin-polarised): 1.8 min (1,320 k-points) and 2.8 min (1,260 k-points) on 4 vCPUs.", "Together these used 6.5 vCPU-hours.", "These runs were for 3 cuts of its faces together."]}}